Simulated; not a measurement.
{"formula": "V5Cr4Mn", "space_group": "P4/mmm", "property": "magnetic moments under pressure", "method": {"name": "r²SCAN, from cells of slightly less and more volume with the shape and atoms relaxed, at 0 K", "program": "dft", "known_error": "In our tests of r²SCAN on three strongly magnetic metals, the net moment's fall with pressure was within 12% of the measured one in two of them, but three times too small in YFe₂, and in 29 crystals whose d ln m/d ln V was 1 or more, another meta-GGA found no magnetic order in half, and typically differed by a factor of two in the rest."}, "notes": ["r²SCAN can give V, Cr or Mn moments that are too large, or that the real metal lacks, and may then make it far too soft. In one test, on ten metals in which a third or more of the atoms were of those elements and had at least 1 μB, three bulk moduli were 24 to 43% below the measured ones, and the rest within 18%.", "The remaining notes are on the crystal's structure and ground state.", "r²SCAN puts the magnetic metals Cr, Fe and Co too low in energy beside many of their compounds, so one that has been made can seem unstable, most of all where that element is among its competing phases.", "r²SCAN can give a metal moments that are too large, or that the real one lacks, and can choose the wrong order."], "structure": {"cell": {"a": 2.944, "c": 14.702}, "sites": [["V", "1a", 0, 0, 0], ["V", "2g", 0, 0, 0.1997], ["V", "2g", 0, 0, 0.3996], ["Cr", "2h", 0.5, 0.5, 0.1002], ["Cr", "2h", 0.5, 0.5, 0.301], ["Mn", "1d", 0.5, 0.5, 0.5]], "relaxed_in": "r²SCAN", "starting_structure": "a calculated one from the Alexandria database"}, "values": {"log_moment_slope_with_log_volume": 3.76, "hydrostatic_bulk_modulus_GPa": 124}, "ground_state": {"method": "r²SCAN", "program": "dft", "energy_above_hull_meV_per_atom": 21, "magnetic_order": "ferrimagnetic"}, "notes_on_the_results": {"notes": ["With 2% less and more volume (steps of 0.02 in ln V), and the shape and atoms relaxed, in the same magnetic order, the pressure changes by +2.60 and −2.35 GPa, which is a bulk modulus of 124 GPa. Each 1% of volume changes a by 0.35% and c by 0.30%.", "The integral of the spin density's size, which is 1.62 μB per atom, changes by −7.72% when squeezed and by +7.32% when stretched, so d ln m/d ln V is 3.76. The net moment changes by −0.090 and +0.062 μB per formula unit."]}, "run_times": {"this_property": ["r²SCAN relaxation in a fixed cell, 5 runs (10 atoms, 676 k-points, spin-polarised): from 14 s (1 step) to 31 s (3 steps) on 16 vCPUs, summing to 2.0 min."]}}